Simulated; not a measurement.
{"material": "amorphous Ta₀.₈Ba₀.₂O₂.₂ on SiGe₃", "family": "amorphous insulators on silicon, germanium and other cubic channels", "design": {"channel": "SiGe3", "host": "Ta", "guest": "Ba", "share": 0.2, "nitrogen": 0}, "what": "one cell of amorphous Ta₀.₈Ba₀.₂O₂.₂", "formula": "Ba6Ta24O66", "method": "Quenched from the melt with the learned potential PET-MAD, which also gave the vibrations, and relaxed with its cell in r²SCAN (our DFT code). The gap with vibrations is from one snapshot, so its difference from the gap at rest is noisy. A gap is at Γ. It passes over one filled level for every 20 anions, and up to as many empty ones that are spread over fewer than ten atoms. The optical permittivity is from r²SCAN in VASP.", "check_against_measurements": {"summary": "This method failed its check, against internal photoemission from one group on 12 channels and photoemission from seven groups on silicon. Between channels, a change in the insulator's conduction edge over the channel's valence edge was 0.68 eV off (root mean square), where 0.5 was allowed and predicting no change gives 0.70. A change of insulator was 0.69 eV off for electrons, against 0.64, and 0.87 for holes, against 0.92. Without silica, both were about twice as far off as predicting no change. Against internal photoemission, the conduction edges of insulators other than silica lay 0.5 eV too low on silicon, on average, and 0.5 eV too high on germanium. Barriers for holes were 0.7 eV too high on average, and Al₂O₃'s and HfO₂'s on silicon 0.9 to 2.3 eV too high. Nine of the alloy channels weren't compared, SiGe among them. The channel's gap, which the barrier for electrons subtracts, is unchecked, as are the density, the permittivity and the bonds.", "properties": {}}, "caveats": ["By our own rule, a cell is partly crystallised if its cations' strongest Bragg peak is over half a perfect crystal's. Glassy ones have 0.15 to 0.4 of it, and some lie between.", "The hybrid's gaps of these glasses can miss those of real films by about 2 eV either way. Silica's is 9.9 eV against a measured 8.9 (Afanas'ev and Stesmans, 2000)."], "quench_ps": 14.1, "partly_crystallised": false, "density_g_cm3": 6.778, "optical_permittivity_zz": 3.747, "gap_ev": {"r2scan": 3.997, "hse06": 5.062, "dielectric_dependent_pbe0": 5.987, "dielectric_dependent_pbe0_with_vibrations": 5.701}, "cations": {"Ba": {"anions_around": 6.833, "median_bond_angstrom": 2.744}, "Ta": {"anions_around": 5.542, "median_bond_angstrom": 1.961}}, "largest_force_left_ev_angstrom": 0.034, "structure_from_learned_potential": {"lattice_angstrom": [[11.496, 0.0, 0.0], [0.0, 11.496, 0.0], [0.0, 0.0, 11.496]], "sites_fractional": [["Ba", 0.9292, 0.5448, 0.6766], ["O", 0.1533, 0.6802, 0.6932], ["O", 0.4567, 0.7933, 0.2606], ["O", 0.6465, 0.6793, 0.2373], ["Ta", 0.0746, 0.9936, 0.9197], ["Ta", 0.4983, 0.636, 0.3038], ["Ta", 0.5568, 0.8354, 0.1281], ["Ta", 0.5745, 0.5036, 0.5437], ["O", 0.5603, 0.5012, 0.9473], ["O", 0.9636, 0.3402, 0.7983], ["O", 0.9142, 0.7777, 0.7894], ["Ta", 0.3575, 0.1137, 0.3802], ["O", 0.3408, 0.5925, 0.257], ["O", 0.7445, 0.6311, 0.9544], ["O", 0.8246, 0.1693, 0.7269], ["Ta", 0.1205, 0.7653, 0.5516], ["Ta", 0.0192, 0.3927, 0.9456], ["O", 0.2348, 0.2288, 0.3984], ["Ba", 0.5169, 0.8295, 0.6384], ["O", 0.1125, 0.8258, 0.9399], ["O", 0.3875, 0.3171, 0.1645], ["O", 0.7158, 0.8565, 0.0456], ["O", 0.6257, 0.2538, 0.1909], ["O", 0.9756, 0.7078, 0.5363], ["O", 0.7022, 0.1768, 0.9604], ["Ba", 0.3499, 0.4977, 0.0178], ["O", 0.5493, 0.3524, 0.609], ["O", 0.2817, 0.8425, 0.6307], ["Ta", 0.773, 0.2576, 0.0949], ["Ta", 0.0569, 0.6661, 0.0034], ["Ba", 0.8161, 0.7154, 0.3833], ["O", 0.995, 0.5048, 0.0818], ["O", 0.9163, 0.7433, 0.0179], ["O", 0.5266, 0.6655, 0.4627], ["Ta", 0.6567, 0.006, 0.3897], ["Ta", 0.5083, 0.3403, 0.2606], ["O", 0.0141, 0.5526, 0.8835], ["Ta", 0.6304, 0.572, 0.8205], ["O", 0.0798, 0.9214, 0.5683], ["O", 0.1335, 0.6826, 0.1544], ["Ta", 0.7958, 0.7923, 0.8862], ["O", 0.9276, 0.1926, 0.5369], ["O", 0.1786, 0.7374, 0.3978], ["O", 0.3671, 0.0965, 0.6357], ["O", 0.7259, 0.5272, 0.5181], ["O", 0.5006, 0.0203, 0.4295], ["Ta", 0.2346, 0.7755, 0.8098], ["O", 0.2606, 0.9991, 0.4541], ["O", 0.5263, 0.5823, 0.6846], ["O", 0.9261, 0.2818, 0.0325], ["O", 0.9166, 0.8757, 0.2408], ["O", 0.1683, 0.3538, 0.9584], ["Ta", 0.9144, 0.205, 0.3741], ["O", 0.7044, 0.8987, 0.4924], ["Ta", 0.9905, 0.2154, 0.6892], ["Ta", 0.2248, 0.0052, 0.6203], ["O", 0.9986, 0.5824, 0.3345], ["O", 0.1607, 0.0529, 0.0347], ["O", 0.2127, 0.648, 0.9207], ["O", 0.1337, 0.142, 0.6375], ["O", 0.6716, 0.9312, 0.2419], ["O", 0.472, 0.2388, 0.3853], ["O", 0.0662, 0.3555, 0.6116], ["O", 0.1378, 0.4523, 0.2252], ["O", 0.8141, 0.1033, 0.163], ["Ta", 0.7079, 0.1075, 0.8126], ["O", 0.4772, 0.9429, 0.0497], ["Ta", 0.6784, 0.564, 0.0955], ["Ba", 0.3708, 0.1401, 0.0151], ["Ta", 0.1791, 0.5928, 0.2965], ["O", 0.7334, 0.473, 0.763], ["Ta", 0.9612, 0.4559, 0.2419], ["O", 0.3386, 0.0682, 0.2337], ["O", 0.3885, 0.7736, 0.8241], ["O", 0.0104, 0.0989, 0.3185], ["Ta", 0.181, 0.3508, 0.4955], ["O", 0.5434, 0.4976, 0.1855], ["O", 0.5713, 0.1352, 0.732], ["Ta", 0.4368, 0.2477, 0.6784], ["O", 0.506, 0.4658, 0.3905], ["O", 0.7544, 0.1349, 0.3935], ["O", 0.734, 0.9498, 0.8299], ["O", 0.5425, 0.6939, 0.0515], ["O", 0.851, 0.3169, 0.2485], ["O", 0.0163, 0.3455, 0.3806], ["Ba", 0.1477, 0.9282, 0.2505], ["O", 0.1972, 0.9563, 0.7949], ["O", 0.403, 0.2844, 0.8245], ["Ta", 0.8309, 0.9463, 0.1308], ["O", 0.022, 0.1132, 0.8229], ["O", 0.6762, 0.7342, 0.7822], ["O", 0.2057, 0.502, 0.4462], ["O", 0.3113, 0.3288, 0.5961], ["O", 0.8119, 0.5444, 0.2019], ["O", 0.9245, 0.9673, 0.9943], ["O", 0.7271, 0.4084, 0.0549]]}, "structure_after_r2scan": {"lattice_angstrom": [[11.506, 0.196, -0.135], [0.196, 11.375, 0.319], [-0.135, 0.319, 11.661]], "sites_fractional": [["Ba", 0.923, 0.5513, 0.6789], ["O", 0.1482, 0.6737, 0.6867], ["O", 0.4482, 0.7923, 0.2486], ["O", 0.6412, 0.6728, 0.2409], ["Ta", 0.1061, 0.9962, 0.9176], ["Ta", 0.4921, 0.6339, 0.3018], ["Ta", 0.5616, 0.8402, 0.1301], ["Ta", 0.5759, 0.5057, 0.5472], ["O", 0.5481, 0.5072, 0.9458], ["O", 0.9781, 0.3434, 0.8014], ["O", 0.8906, 0.7591, 0.7865], ["Ta", 0.3601, 0.1129, 0.3865], ["O", 0.3341, 0.5906, 0.2599], ["O", 0.7414, 0.6331, 0.9605], ["O", 0.8241, 0.1951, 0.7353], ["Ta", 0.1187, 0.7661, 0.5422], ["Ta", 0.0159, 0.3926, 0.9506], ["O", 0.2362, 0.2312, 0.4018], ["Ba", 0.5066, 0.833, 0.6223], ["O", 0.108, 0.8243, 0.9166], ["O", 0.3862, 0.3249, 0.1824], ["O", 0.7213, 0.856, 0.0549], ["O", 0.6236, 0.247, 0.1938], ["O", 0.9745, 0.7124, 0.529], ["O", 0.6889, 0.1951, 0.9543], ["Ba", 0.346, 0.508, 0.03], ["O", 0.5451, 0.3536, 0.6168], ["O", 0.2767, 0.8332, 0.6249], ["Ta", 0.7686, 0.2512, 0.0955], ["Ta", 0.0512, 0.668, 0.996], ["Ba", 0.8107, 0.7118, 0.3801], ["O", 0.9899, 0.5058, 0.0825], ["O", 0.9162, 0.7727, 0.0151], ["O", 0.5167, 0.6628, 0.4589], ["Ta", 0.6572, 0.9988, 0.3898], ["Ta", 0.5135, 0.338, 0.2703], ["O", 0.9987, 0.5567, 0.8872], ["Ta", 0.6188, 0.5849, 0.825], ["O", 0.0774, 0.9249, 0.561], ["O", 0.1279, 0.6814, 0.1441], ["Ta", 0.783, 0.7929, 0.8859], ["O", 0.9212, 0.1907, 0.5431], ["O", 0.1721, 0.7374, 0.3903], ["O", 0.3669, 0.0918, 0.6189], ["O", 0.7275, 0.5249, 0.526], ["O", 0.5024, 0.009, 0.4355], ["Ta", 0.232, 0.7669, 0.7968], ["O", 0.2601, 0.9943, 0.4497], ["O", 0.5284, 0.5908, 0.6792], ["O", 0.9167, 0.2805, 0.0282], ["O", 0.9194, 0.8671, 0.2466], ["O", 0.166, 0.3562, 0.9755], ["Ta", 0.9122, 0.1977, 0.3799], ["O", 0.7093, 0.8883, 0.4954], ["Ta", 0.99, 0.2222, 0.6892], ["Ta", 0.2201, 0.005, 0.6114], ["O", 0.9958, 0.5828, 0.3276], ["O", 0.218, 0.0429, 0.0111], ["O", 0.1982, 0.6401, 0.9183], ["O", 0.1329, 0.147, 0.6281], ["O", 0.6579, 0.9191, 0.2546], ["O", 0.4786, 0.2337, 0.3969], ["O", 0.0562, 0.3613, 0.6073], ["O", 0.136, 0.45, 0.2304], ["O", 0.8054, 0.0838, 0.1392], ["Ta", 0.7124, 0.1216, 0.8167], ["O", 0.4873, 0.9545, 0.0448], ["Ta", 0.6726, 0.5657, 0.0998], ["Ba", 0.4008, 0.1624, 0.0267], ["Ta", 0.1717, 0.5925, 0.2945], ["O", 0.731, 0.4901, 0.7781], ["Ta", 0.9603, 0.4534, 0.2425], ["O", 0.3449, 0.0771, 0.2407], ["O", 0.3834, 0.7426, 0.8208], ["O", 0.0103, 0.0916, 0.3295], ["Ta", 0.1739, 0.3472, 0.4962], ["O", 0.5375, 0.4986, 0.1866], ["O", 0.5778, 0.1257, 0.7268], ["Ta", 0.4364, 0.2387, 0.673], ["O", 0.5192, 0.4623, 0.3928], ["O", 0.7582, 0.1267, 0.3859], ["O", 0.7669, 0.9672, 0.8545], ["O", 0.5473, 0.7009, 0.0513], ["O", 0.8562, 0.3052, 0.242], ["O", 0.0113, 0.3422, 0.3833], ["Ba", 0.1556, 0.9406, 0.2392], ["O", 0.2102, 0.9516, 0.7817], ["O", 0.4012, 0.2641, 0.816], ["Ta", 0.8595, 0.9292, 0.1137], ["O", 0.0307, 0.111, 0.8187], ["O", 0.6479, 0.7569, 0.7956], ["O", 0.2002, 0.5002, 0.4457], ["O", 0.3053, 0.3269, 0.5971], ["O", 0.8092, 0.5404, 0.2048], ["O", 0.9938, 0.985, 0.0377], ["O", 0.7177, 0.4092, 0.0627]]}, "run_times": ["r²SCAN and HSE06 on the channel's crystal in our DFT code (8 atoms): 227 s on 16 vCPUs (AMD EPYC).", "melt, quench and vibrations of the glass with PET-MAD, 6 runs (96 atoms): 2,279 to 2,693 s each on 4 vCPUs (AMD EPYC).", "r²SCAN relaxation of the glass in our DFT code, 6 runs (96 atoms): 522 to 779 s each on 16 vCPUs (AMD EPYC, Intel Xeon).", "levels of the glass in our DFT code, once with HSE06 and twice with dielectric-dependent PBE0, 6 runs (96 atoms): 203 to 395 s each on 16 vCPUs (AMD EPYC).", "melt and quench of the insulator on the channel with PET-MAD, 10 runs (216 atoms): 884 to 1,114 s each on 16 vCPUs (AMD EPYC, Intel Xeon).", "r²SCAN relaxation of the stack in our DFT code, 10 runs (216 atoms): 244 to 670 s each on 16 vCPUs (AMD EPYC, Intel Xeon)."]}